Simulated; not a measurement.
{"formula": "ScZr9In2", "space_group": "P4/mmm", "property": "relaxed structure and formation energy", "method": {"name": "r²SCAN", "program": "dft", "known_error": "On alloys and other crystals with few anions or none in our tests, it missed measured formation enthalpies by 0.05 eV per atom and volumes by 1.5% on average. Its competing phases and elements may have used any of our builds. Put on one zero, their energies agreed within 0.13 meV per atom in nine of ten, but about one magnetic run in fifty ended in another state."}, "notes": ["A learned potential took the relaxation's first steps, and DFT finished it. No distortion of lower symmetry was looked for, except any that an order of spins or orbitals brings, so the crystal may be unstable against one.", "The hull is built from a list of measured and predicted phases of these elements, in the same method. Most of those were relaxed by a learned potential and then loosely by DFT, which in a few left the potential's cell as it was.", "In our tests the cohesive energies of 22 transition metals missed by 0.4 eV per atom on average, and a compound carries its elements' errors in proportion.", "The states at the Fermi level are averaged over about 0.1 eV.", "A label such as Zr1 counts that element's sites, in the structure's order.", "The formation energy is relative to hcp Sc (ferromagnetic in r²SCAN, unlike the real metal; the moments lower that metal by about 40 meV per Sc atom), ω-Zr (lower in r²SCAN than its usual form) and tetragonal In.", "Our list of phases has no other structure of this formula, so none was compared."], "structure": {"cell": {"a": 4.49, "c": 13.524}, "sites": [["Sc", "1a", 0, 0, 0], ["Zr", "1c", 0.5, 0.5, 0], ["Zr", "2e", 0, 0.5, 0.5], ["Zr", "2h", 0.5, 0.5, 0.3378], ["Zr", "4i", 0, 0.5, 0.1693], ["In", "2g", 0, 0, 0.3348]], "relaxed_in": "r²SCAN", "before_relaxation": {"source": "a calculated one from the Alexandria database", "space_group": "P4/mmm", "cell": {"a": 4.493, "c": 13.508}, "sites": [["Sc", "1a", 0, 0, 0], ["Zr", "1c", 0.5, 0.5, 0], ["Zr", "2e", 0, 0.5, 0.5], ["Zr", "2h", 0.5, 0.5, 0.3368], ["Zr", "4i", 0, 0.5, 0.1682], ["In", "2g", 0, 0, 0.3343]]}}, "values": {"formation_energy_eV_per_atom": -0.174, "energy_above_hull_meV_per_atom": 37, "cohesive_energy_eV_per_atom": 5.18, "band_gap_eV": 0.0, "states_at_fermi_level_per_eV_per_atom": 1.04, "unenhanced_sommerfeld_coefficient_mJ_per_K2_per_mol_of_atoms": 2.46, "density_g_per_cm3": 6.67, "volume_Å3_per_atom": 22.72, "magnetic_order": "none", "dimensions_of_bonding": 3, "is_polar": false, "nearest_neighbours_Å": {"Zr–Zr": 3.14, "Sc–Zr": 3.17, "Zr–In": 3.17}, "neighbours": {"Sc": "12 Zr (4 at 3.17 and 8 at 3.21 Å) [cuboctahedron]", "Zr1": "4 Sc at 3.17 Å and 8 Zr at 3.21 Å [cuboctahedron]", "Zr2": "8 Zr (4 at 3.14 and 4 at 3.17 Å) and 4 In at 3.17 Å [cuboctahedron]", "Zr3": "8 Zr (4 at 3.14 and 4 at 3.20 Å) and 4 In at 3.18 Å [cuboctahedron]", "Zr4": "2 In at 3.17 Å, 8 Zr (4 at 3.17, 2 at 3.20 and 2 at 3.21 Å) and 2 Sc at 3.21 Å [cuboctahedron]", "In": "12 Zr (8 at 3.17 and 4 at 3.18 Å) [cuboctahedron]"}, "lowest_mixture_of_other_formulas": [{"formula": "Zr3In", "space_group": "Pm-3m", "share_of_atoms": 0.579, "formation_energy_eV_per_atom": -0.298, "structure_is_from": "the Materials Project"}, {"formula": "ScZr8", "space_group": "P6/mmm", "share_of_atoms": 0.355, "formation_energy_eV_per_atom": -0.02, "structure_is_by_analogy": true}, {"formula": "Sc2In", "space_group": "P6_3/mmc", "share_of_atoms": 0.066, "formation_energy_eV_per_atom": -0.477, "structure_is_from": "the Materials Project"}], "energy_above_that_mixture_meV_per_atom": 37}, "notes_on_the_results": {"notes": ["The relaxed crystal is itself among the listed phases, one from Alexandria.", "No lower state came from starting with parallel or opposed spins."]}, "run_times": {"relaxation_and_ground_state": ["The learned potential PET-MAD, first guess at the structure, which DFT may not use (12 atoms): 17 s on 4 vCPUs (AMD EPYC).", "r²SCAN single point, 20 runs (12 atoms): from 12 s (128 k-points, light settings) to 64 s (128 k-points, spin-polarised, light settings) on 4 vCPUs, summing to 10 min.", "r²SCAN relaxation (12 atoms, 144 k-points, 5 steps): 11 s on 16 vCPUs (AMD EPYC).", "r²SCAN single point with band energies (12 atoms, 144 k-points, bands at 103 k-points): 9 s on 16 vCPUs (AMD EPYC).", "Together these used 48 vCPU-minutes."]}}